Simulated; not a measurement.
{"formula": "BiCoPtO6", "space_group": "P-31c", "property": "optical response and colour of a metal", "method": {"name": "r²SCAN+U (U = 2.3 eV on Co)", "program": "dft", "known_error": "In our tests on 21 metals, its reflectance near 633 nm missed the measured one by 4 percentage points in the median, but by 19 to 28 in copper, TiN and AuAl₂, and in an earlier test by 38 in VN."}, "notes": ["The spectrum is that of independent particles, without local fields or spin–orbit coupling. The free electrons' damping isn't calculated, but taken as 0.1 eV. The transitions between bands are smeared by 0.1 eV, and their lifetimes, which would smooth peaks and dips, are left out.", "A reflectance is a flat surface's at normal incidence, and the colour is that of its mirror reflection in daylight. They and ε are means over polarisations. The film is free-standing and has that mean ε, and the sunlight is AM1.5G. The sphere is far smaller than the wavelength, and a value for a range is a mean over photon energy. The dip is the lowest clear local minimum from 390 to 750 nm, and its place is only rough.", "Correlation, which makes the electrons of a narrow d band heavier, is left out, so the real plasma energies are probably lower.", "The lowest plasmon is taken as the first energy at which ε₁ rises through zero with an ε₂ under 2, or under 5 if that zero is sharp."], "caution": "The crystal's structure or ground state is in some doubt; see the notes after the results.", "structure": {"cell": {"a": 5.059, "c": 9.163}, "sites": [["Bi", "2b", 0, 0, 0], ["Co", "2c", "1/3", "2/3", 0.25], ["Pt", "2d", "2/3", "1/3", 0.25], ["O", "12i", 0.0124, 0.3697, 0.1344]], "relaxed_in": "r²SCAN+U (U = 2.3 eV on Co)", "starting_structure": "a calculated one from the Alexandria database"}, "values": {"unscreened_plasma_energy_of_free_electrons_eV": 1.43, "least_unscreened_plasma_energy_over_polarisations_eV": 1.29, "polarisation_of_plasmon_and_onset": "along c", "lowest_plasmon_eV": null, "interband_onset_eV": null, "reflectance_percent": {"450 nm": 21, "550 nm": 16, "633 nm": 15, "650 nm": 17}, "permittivity_at_633_nm": {"ε1": 2.1, "ε2": 2.9}, "dip_in_reflectance": {"wavelength_nm": 600, "reflectance_percent": 14}, "interband_ε2": {"0.5 eV": 23, "0.75 eV": 23, "1 eV": 18, "1.25 eV": 11, "1.5 eV": 7.7, "2 eV": 2.7, "3 eV": 4.1, "5 eV": 7.3}, "colour_CIELAB": {"L*": 47, "a*": 0, "b*": -10, "C*": 10}, "sunlight_absorbed_by_an_opaque_piece_percent": 67, "daylight_through_a_10_nm_film_percent": 75, "width_of_hyperbolic_range_eV": 0.0, "absorption_of_a_small_sphere_in_water_um2_per_um3": {"400 to 700 nm": 11, "700 to 1350 nm": 15}, "mean_interband_ε2_from_800_to_2500_nm": 16}, "ground_state": {"method": "r²SCAN+U", "program": "dft", "energy_above_hull_meV_per_atom": 70, "magnetic_order": "none"}, "notes_on_the_results": {"notes": ["The free electrons' plasma energy is 1.43 eV (1.3 across c and 1.7 along c). The plasmon is given for light polarised along c, where the crystal conducts best. That polarisation's ε₁ first rises through zero at 0.53 eV, but with an ε₂ of 26 that is too damped to count as a plasmon. That polarisation has no plasmon up to 24 eV.", "Up to 8 eV, the mean ε₂ of the transitions between bands has a local peak of 8.2 at 5.3 eV. For light polarised along c, the ε₂ of the transitions between bands is already over 1 at 0.3 eV, the lowest energy that is looked at, so no onset is given.", "At 633 nm, depending on the polarisation, it reflects 18% across c and 9% along c, a contrast of 9 points.", "Between 0.5 and 5 eV, a small sphere of it in water absorbs with its most prominent peak at 1.67 eV, where its cross-section for each volume is 29 μm² per μm³ and ε is −1.8 + 3.4i for the polarisation that absorbs most. The sphere's plasmon needs ε₁ near −3.5 and a small ε₂.", "From 7.59 eV to 8 eV, the highest that is looked at, ε₁ is negative for one polarisation and positive for another, and that is the widest of several such stretches. But to count as hyperbolic it has to be larger in size than ε₂ in both, and no such range is 0.05 eV wide. Within that stretch it comes nearest at 7.98 eV, where ε is −0.84 + 4.0i across c and 0.63 + 3.0i along c.", "The remaining notes are on the crystal's structure and ground state.", "The crystal comes out as a metal with its U, which suits insulators: a U favours moments, and an order of charges or orbitals that would open a gap can be missed.", "Spin–orbit coupling takes the ground state's density of states at the Fermi level from 0.31 to 0.22 per eV per atom."]}, "run_times": {"this_property": ["r²SCAN+U single point with independent-particle optics (18 atoms, 600 k-points, 174 bands, k·p interpolation between the k-points): 59 s on 16 vCPUs (AMD EPYC)."]}}